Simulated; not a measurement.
{"title": "A matched pair for the selective deposition of Ru: Ru(tmm)(CO)₃, with SiMe₂(NMe₂)₂ as the inhibitor, on Ru(0001) and on ZrO₂", "precursor": "Ru(tmm)(CO)₃ [tricarbonyl(trimethylenemethane)ruthenium]", "inhibitor": "SiMe₂(NMe₂)₂ [bis(dimethylamino)dimethylsilane]", "co-reactant": "H₂ [hydrogen]", "series": ["Selective deposition: Ru(tmm)(CO)₃ [tricarbonyl(trimethylenemethane)ruthenium], after each inhibitor, on two surfaces. The first is bare Ru(0001), and the second is hydroxylated monoclinic ZrO₂(-111), with 4.5 bridging OH per nm²", "Selective deposition: Ru(tmm)(CO)₃ [tricarbonyl(trimethylenemethane)ruthenium], after SiMe₂(NMe₂)₂ [bis(dimethylamino)dimethylsilane], on two surfaces. The first is bare Ru(0001), and the second is each member in turn"], "method": "Plane-wave PAW DFT, on periodic slabs. Learned potentials quenched any glass and proposed the poses and paths, and r²SCAN+rVV10 refined the lowest, so it gives the structures, bond lengths and charges. The other functionals' energies are single points on those structures, with hybrids only where the slab has a gap. A lower pose or path may exist, and only a few sorts of first reaction were searched. On a layer those were up to three sorts at what is left of the surface, and one attack on the inhibitor.", "known_errors": "Such calculations failed our test of whether they predict a measured selectivity. A kinetic rule, which we fixed beforehand, turned their energies into a call of growth on one surface, on the other, or with no selectivity. It was right for 22 of 50 published cases (44%), where always saying “no selectivity” is right for 25. Of the 25 selective cases it got 6 and had 3 backwards, and it called 9 of the other 25 selective. Where all the functionals agreed it was right for 19 of 38. On 24 further cases it got 11, as does that same guess. This tests the slabs, the energies and that rule together, and says nothing of any one energy's accuracy. The simpler comparisons of rates that are given here weren't tested themselves, and neither they nor the methods' agreement should be read as a forecast of whether or where a film grows. Each surface is one small, ideal patch, which is taken to stay as it is. A rate is that of the most reactive site that was found, however scarce, so a face with few such sites can seem as reactive as one with many. Steps, grain boundaries, dirt, later reactions, the precursor's decomposition in the gas and the growth of nuclei are left out, so a ratio of first steps' rates isn't a film's selectivity. This method's transition states missed our check against measurements: r²SCAN+rVV10 put 18 of 19, mostly of small molecules on silicon and metals, lower against the gas than experiments do, and was off by 0.38 eV on average (76% of their mean size, or 3.7 decades in a rate at 250 °C), and rev-vdW-DF2 by 0.30 eV (59%). A second check judged r²SCAN+rVV10's mean errors by pass marks that we fixed beforehand. Its measurements are mostly of small molecules, and its desorptions mostly of weakly bound ones, near 200 K. The 55 free-energy barriers to desorption from metals were 22% off, mostly too high, which passes, but is no better than guessing one value for all (rev-vdW-DF2 was 30% off, mostly too low, and misses). Without Au and Ag r²SCAN+rVV10's error is 32%, which would miss. The 31 on bare oxides and graphite were 18% off, which passes (rev-vdW-DF2 was 29% off, and misses). The 20 prefactors of desorption were 1.5 decades off, mostly too high, which only just passes, but is no better than guessing one value for all. The 16 free-energy barriers to a first reaction on metals were 26% off, mostly too low, which misses (rev-vdW-DF2 was 26% off, mostly too low, and misses). The 14 free-energy barriers to a layer's decomposition on metals were 51% off, mostly too high, which misses, and is no better than guessing one value for all (rev-vdW-DF2 was 50% off, and misses). The worst was four times too high, in a perfect layer that left its fragments no free site, and 3 more layers gave no value. The 10 chances that a precursor reacts at a collision were 4.2 decades off, too high in 8, which misses, and is no better than guessing one value for all (rev-vdW-DF2 was 4.0 decades off, too high in 8, and misses). About half of those references are our estimates from the dose that saturates a face, whereas the calculation is for its best site. The 12 chances that H₂ or CH₄ reacts at a collision with a metal were 1.6 decades off, too high in 12, which passes (rev-vdW-DF2 was 1.0 decades off, too high in 10, and passes). The 43 full layers' densities were 27% off, which misses. On metals the outcome was right for 42 of 43 molecules that react on heating, and 18 of 27 that leave whole, which misses. Another 5 of its slowest cases hadn't ended. No rate was checked for a precursor of Mo, Ru or Hf, on a native oxide, or for any precursor on a layer.", "definitions": "Energies are electronic ones, in eV, with no zero-point term. A binding energy, a top and a reaction energy count from the surface and the molecule apart, and are negative where they lie lower. A reaction's top is its highest saddle, or what stands in for one, and its products may lie higher still. Its barrier is that top above the whole molecule's bound state, as it's given. No barrier was searched between that state and the gas or a path's start, so the desorption barrier is taken as the binding's size. A reaction's values are those of the site where its path was followed, and its product may lie lower at another. A table of the fastest reaction's rates takes each method's own fastest at each temperature. But on a layer each reaction's way in from the gas was followed too, and gives the top where it's the harder step. A layer's loss counts from the intact layer, with any co-reactant apart. It's that of one of the better-held molecules, so a weaker one may go sooner, and the last ones later. A method that has no value for it is given r²SCAN+rVV10's in the fates. Those and the uptakes are a freshly dosed layer's, before any co-reactant. A star marks what is bound to the surface, and ·H a molecule or ligand that has taken up a hydrogen.", "rates": {"about": "Rates are by transition-state theory, from each named method's energies on r²SCAN+rVV10's structures, with a value for each temperature. The spread is the range of the methods' logarithms. rev-vdW-DF2 and optB88-vdW are close kin, so their agreement shows little. Gases are ideal, with their translation, rigid rotation, symmetry number and spin. Calculated vibrations are r²SCAN+rVV10's harmonic ones, of the whole molecule and of the surface's light atoms that it engages. A small imaginary one counts as real, and any under 50 cm⁻¹ is raised to that. Estimated vibrations come from a rule of ours, which turns a gas's rigid motions into soft vibrations and is fitted to calculated ones, so their prefactors are only typical ones. On 919 calculated states, most of them outside that fit, it misses the free energy's thermal part by 12% on average (about 13-fold in a rate at 280 °C), and by far more with bulky ligands, so it's shifted to match a like calculated state where there is one. For a bulky precursor that is bonded or reacting on an insulator's layer, that shift instead comes from fits of ours to how tightly its structure is held, made on about 4,000 calculated states. With each face left out in turn, they miss those states' thermal part by 5% on average (about threefold in a rate at 250 °C). They're less sure in the most crowded states, and at a top that is no saddle. On a conductor's layer the same fits are used, and are less sure, since they were made on insulators. They're corrected there by half of their mean miss on the clean face, for that precursor or else for others. Every site is taken to cover 0.2 nm², to match the calculated one, to ignore its neighbours and to trap each molecule that strikes it while it's empty. Desorption follows from that by detailed balance. “At once” marks a constant over kT/h, about 10¹³ s⁻¹, where this theory fails and no spread is given. A reaction's rate is how fast an unreacted site is converted for good, if that were its only reaction. A product can fall back until its by-product leaves, or until a further step uses it up, which is assumed to take a second. Only the time that a site spends unreacted is counted, so a rate can exceed that step's. A layer's group that leaves as a molecule counts as lost only once it's in the gas. An H atom that splits off an arriving molecule on a metal is assumed not to return. The rate includes the wait for a molecule, so it can't exceed the collisions, and methods that all reach that limit may still differ on the barrier. Tunnelling, other conformers and a weakly bound molecule's free gliding are left out, so the spread isn't the whole error. These are single steps on an ideal face, and not rates of growth.", "celsius": [150, 250, 350], "pressures_Pa": {"precursor": 10, "inhibitor": 100, "co-reactant": 100}}, "surfaces": {"Ru(0001)": {"is": "bare Ru(0001)", "work_function_eV": {"r²SCAN+rVV10": 5.15}}, "ZrO₂": {"is": "hydroxylated monoclinic ZrO₂(-111), with 4.5 bridging OH per nm²", "note": "Every OH bridges two Zr, whereas half of those on the like face of HfO₂ are terminal, so the two differ in their sites as well as their cation.", "slab's_band_edges_from_the_vacuum_eV": {"r²SCAN+rVV10": {"highest_filled": -6.52, "lowest_empty": -2.09}, "HSE06-D3(BJ)": {"highest_filled": -7.22, "lowest_empty": -1.67}}}}, "precursor_on_the_clean_surfaces": {"Ru(0001)": {"doubts": ["Some of these results are doubtful; see the notes after them."], "whole_molecule": {"held_by": "10 bonds between its C and the face's Ru, 3 bonds between its Ru and the face's Ru and 1 bond between its O and the face's Ru", "shortest_distances_Å": {"its C to the face's Ru": 2.0, "its Ru to the face's Ru": 2.66, "its O to the face's Ru": 2.19}, "its_most_stretched_bond": "Ru–C, by 61%", "bader_charge_of_the_bound_molecule_e": -1.39, "binding_energy_eV": {"r²SCAN+rVV10": -4.17, "rev-vdW-DF2": -3.54, "optB88-vdW": -3.2, "spread": "0.97 eV (23%)"}, "vibrations": "calculated", "desorption": {"log10_prefactor_per_second_at_250_C": 18.9, "log10_rate_constant_per_second": {"r²SCAN+rVV10": [-32.3, -22.5, -15.8], "rev-vdW-DF2": [-24.7, -16.3, -10.7], "optB88-vdW": [-20.7, -13.1, -8.0], "spread": [11.6, 9.4, 7.8]}}}, "fastest_reaction_by_r²SCAN+rVV10_at_250_C": {"equation": "Ru(tmm)(CO)₃ → C₇H₅O₃Ru* + H*, by C–H scission", "doubts": ["Its top is the highest structure on the lowest way through all that DFT's search calculated, and may be no true saddle.", "Some of these results are doubtful; see the notes after them."], "sort": "scission of one of its C–H bonds", "lengths_at_its_top_Å": {"C–H, parting": 1.57}, "bader_charge_of_the_gas's_atoms_at_its_end_e": -1.74, "reaction_energy_eV": {"r²SCAN+rVV10": -4.55, "rev-vdW-DF2": -3.88, "optB88-vdW": -3.49, "spread": "1.06 eV (23%)"}, "vibrations": "calculated", "log10_prefactor_per_second_at_250_C": 13.1, "notes_on_the_results": {"doubts": ["An approximate top stands in for its transition state, so its rate is rough."]}}, "other_reactions": [{"equation": "Ru(tmm)(CO)₃ → Ru(tmm)(CO)₂* + CO*", "doubts": ["Some of these results are doubtful; see the notes after them."], "r²SCAN+rVV10": {"reaction_energy_eV": -4.26}, "notes_on_the_results": {"doubts": ["At 250 °C its product mostly falls back.", "Its top has no imaginary vibration among the atoms that were moved, so it's very flat, or needs more of the face to move.", "Its reaction energy is that of a lower form of the product, to which no way was calculated."]}}], "notes_on_the_results": {"doubts": ["The bound molecule has a bond far longer than in the gas (Ru–C, by 61%), so it's only loosely called whole. Its binding, and the barriers that count from it, are those of a molecule that has already opened or partly come apart."]}}, "ZrO₂": {"cell": "1.33 nm², 126 atoms before the gas, 1×1 k-points and 540 eV", "whole_molecule": {"held_by": "1 bond between its O and the face's Zr", "shortest_distances_Å": {"its O to the face's Zr": 2.66}, "bader_charge_of_the_bound_molecule_e": -0.01, "binding_energy_eV": {"r²SCAN+rVV10": -0.78, "rev-vdW-DF2": -0.59, "optB88-vdW": -0.81, "HSE06-D3(BJ)": -0.89, "ωB97M-V": -0.82, "spread": "0.30 eV (38%)"}, "vibrations": "calculated", "desorption": {"log10_prefactor_per_second_at_250_C": 17.4, "log10_rate_constant_per_second": {"r²SCAN+rVV10": [9.4, 11.0, 12.0], "rev-vdW-DF2": [11.8, 12.9, "at once"], "optB88-vdW": [9.1, 10.7, 11.8], "HSE06-D3(BJ)": [8.2, 10.0, 11.2], "ωB97M-V": [8.9, 10.6, 11.7], "spread": [3.6, 2.9, null]}}}, "fastest_reaction_by_r²SCAN+rVV10_at_250_C": {"equation": "O–H* + Ru(tmm)(CO)₃ → O–Ru(CO)₃(tmm·H)*", "doubts": ["Some of these results are doubtful; see the notes after them."], "sort": "addition of the face's O–H to its tmm ligand and its Ru", "lengths_at_its_top_Å": {"O–H, parting": 0.97, "H–C, forming": 2.13, "Ru–O, forming": 2.7}, "bader_charge_of_the_gas's_atoms_at_its_end_e": 0.59, "reaction_energy_eV": {"r²SCAN+rVV10": -0.71, "rev-vdW-DF2": -0.53, "optB88-vdW": -0.81, "HSE06-D3(BJ)": -0.79, "ωB97M-V": -0.65, "spread": "0.28 eV (39%)"}, "vibrations": "calculated", "log10_prefactor_per_second_at_250_C": 13.1, "notes_on_the_results": {"doubts": ["By r²SCAN+rVV10 at 250 °C its product mostly falls back, so its rate rests on the assumed further step, and would be higher if that is quicker.", "A path with a saddle 0.37 eV lower was passed over, for its poorer product or its other stages.", "Its reaction energy is that of a lower form of the product, to which no way was calculated."]}}, "other_reactions": [{"equation": "Ru(tmm)(CO)₃ → RuC₇H₆O₃*, with new covalent bonds", "doubts": ["Some of these results are doubtful; see the notes after them."], "r²SCAN+rVV10": {"reaction_energy_eV": -0.58}, "notes_on_the_results": {"doubts": ["At 250 °C its product mostly falls back.", "Its reaction energy is that of a lower form of the product, to which no way was calculated."]}}, {"equation": "Ru(tmm)(CO)₃ → Ru(tmm)(CO)₂* + CO", "r²SCAN+rVV10": {"reaction_energy_with_the_by_product_in_the_gas_eV": 0.45}}]}}, "inhibitor_on_the_clean_surfaces": {"Ru(0001)": {"whole_molecule": {"held_by": "2 bonds between its N and the face's Ru", "shortest_distances_Å": {"its N to the face's Ru": 2.3}, "its_most_stretched_bond": "Si–N, by 4%", "bader_charge_of_the_bound_molecule_e": 0.05, "binding_energy_eV": {"r²SCAN+rVV10": -2.08, "rev-vdW-DF2": -1.63, "optB88-vdW": -1.66, "spread": "0.45 eV (22%)"}, "vibrations": "calculated", "desorption": {"log10_prefactor_per_second_at_250_C": 20.5, "log10_rate_constant_per_second": {"r²SCAN+rVV10": [-3.6, 1.0, 4.1], "rev-vdW-DF2": [1.7, 5.3, 7.8], "optB88-vdW": [1.4, 5.0, 7.5], "spread": [5.3, 4.3, 3.7]}}}, "fastest_reaction_by_r²SCAN+rVV10_at_250_C": {"equation": "SiMe₂(NMe₂)₂ → C₆H₁₇N₂Si* + H*, by C–H scission", "doubts": ["Some of these results are doubtful; see the notes after them."], "sort": "scission of one of its C–H bonds", "lengths_at_its_top_Å": {"C–H, parting": 1.42}, "bader_charge_of_the_gas's_atoms_at_its_end_e": -0.55, "reaction_energy_eV": {"r²SCAN+rVV10": -2.75, "rev-vdW-DF2": -2.23, "optB88-vdW": -2.15, "spread": "0.60 eV (22%)"}, "vibrations": "calculated", "log10_prefactor_per_second_at_250_C": 12.3, "notes_on_the_results": {"doubts": ["Its reaction energy is that of a lower form of the product, to which no way was calculated."]}}, "other_reactions": [{"equation": "SiMe₂(NMe₂)₂ → SiMe₂(NMe₂)* + NMe₂*", "r²SCAN+rVV10": {"reaction_energy_eV": -2.41}, "notes_on_the_results": {"doubts": ["At 250 °C its product mostly falls back."]}}]}, "ZrO₂": {"cell": "1.33 nm², 126 atoms before the gas, 1×1 k-points and 540 eV", "doubts": ["Some of these results are doubtful; see the notes after them."], "whole_molecule": {"held_by": "2 bonds between its N and the face's Zr", "shortest_distances_Å": {"its N to the face's Zr": 2.59}, "its_most_stretched_bond": "Si–N, by 4%", "bader_charge_of_the_bound_molecule_e": 0.07, "binding_energy_eV": {"r²SCAN+rVV10": -1.58, "rev-vdW-DF2": -1.29, "optB88-vdW": -1.58, "HSE06-D3(BJ)": -1.77, "ωB97M-V": -1.74, "spread": "0.48 eV (30%)"}, "vibrations": "calculated", "desorption": {"log10_prefactor_per_second_at_250_C": 21.0, "log10_rate_constant_per_second": {"r²SCAN+rVV10": [3.9, 7.2, 9.4], "rev-vdW-DF2": [7.5, 10.1, 11.8], "optB88-vdW": [4.0, 7.3, 9.5], "HSE06-D3(BJ)": [1.7, 5.4, 7.9], "ωB97M-V": [2.0, 5.7, 8.1], "spread": [5.8, 4.7, 3.9]}}}, "fastest_reaction_by_r²SCAN+rVV10_at_250_C": {"equation": "O–H* + SiMe₂(NMe₂)₂ → O–SiMe₂(NMe₂)* + HNMe₂", "sort": "exchange of its NMe₂ with the face's O–H", "lengths_at_its_top_Å": {"O–H, parting": 1.67, "H–N, forming": 1.05, "Si–O, forming": 2.52}, "reaction_energy_with_the_by_product_in_the_gas_eV": {"r²SCAN+rVV10": -1.55, "rev-vdW-DF2": -1.38, "optB88-vdW": -1.57, "HSE06-D3(BJ)": -1.8, "ωB97M-V": -1.6, "spread": "0.42 eV (27%)"}, "desorption_barrier_of_the_by_product_eV": {"r²SCAN+rVV10": 0.46, "rev-vdW-DF2": 0.35, "optB88-vdW": 0.48, "HSE06-D3(BJ)": 0.49, "ωB97M-V": 0.48, "spread": "0.14 eV (30%)"}, "vibrations": "calculated", "log10_prefactor_per_second_at_250_C": 13.6}, "other_reactions": [{"equation": "SiMe₂(NMe₂)₂ → SiMe₂(NMe₂)* + NMe₂*", "doubts": ["Some of these results are doubtful; see the notes after them."], "r²SCAN+rVV10": {"reaction_energy_eV": -1.2}, "notes_on_the_results": {"doubts": ["A path with a saddle 0.11 eV lower was passed over, for its poorer product or its other stages.", "Its reaction energy is that of a lower form of the product, to which no way was calculated."]}}], "notes_on_the_results": {"doubts": ["The face has rearranged under the bound molecule, in that 1 of its Zr–O bonds parted. The binding includes that, and no barrier to it was searched for."]}}}, "inhibitor_layers": {"Ru(0001)": {"form": "a layer of SiC₆H₁₇N₂ from SiMe₂(NMe₂)₂, held by C–Ru and N–Ru bonds (SiMe₂(NMe₂)₂ → SiC₆H₁₇N₂* + ½ H₂)", "molecules_in_the_cell": 3, "molecules_per_nm2": 1.9, "height_Å": 5.5, "bonds_to_the_face": {"C–Ru": {"for_each_molecule": 1.7, "mean_Å": 2.22}, "N–Ru": {"for_each_molecule": 1.3, "mean_Å": 2.29}}, "share_of_the_face_hidden_from_above": 0.93, "widest_opening_from_above_Å": 1.3, "widest_opening_with_one_missing_Å": 5.4, "energy_of_adding_the_first_eV": {"r²SCAN+rVV10": -2.2, "rev-vdW-DF2": -1.79, "optB88-vdW": -1.77, "spread": "0.43 eV (20%)"}, "loss_by_heat": {"equation": "C₆H₁₇N₂Si* → CH₂* + C₅H₁₅N₂Si*", "doubts": ["Only the scission of one of each molecule's Si–C bonds was searched. Its other bonds may part far sooner.", "Some of these results are doubtful; see the notes after them."], "reaction_energy_eV": {"r²SCAN+rVV10": -0.59, "rev-vdW-DF2": -0.53, "optB88-vdW": -0.32, "spread": "0.27 eV (46%)"}, "vibrations": "calculated and estimated", "log10_rate_of_crossing_its_top_per_molecule_per_second": {"r²SCAN+rVV10": [10.8, 11.1, 11.4], "rev-vdW-DF2": [10.8, 11.2, 11.4], "optB88-vdW": [8.9, 9.6, 10.1], "spread": [1.9, 1.6, 1.3]}, "notes_on_the_results": {"doubts": ["By r²SCAN+rVV10 at 250 °C its product mostly falls back, so its rate of crossing is an upper limit on its decomposing by this path.", "In C₆H₁₇N₂Si* → CH₂* + C₅H₁₅N₂Si* nothing was followed to the gas. Its products were reached by no joined path, and may still lie far above their lowest places. So the molecule may decompose nearly as fast as it crosses that top.", "Its reaction energy is that of a lower form of the product, to which no way was calculated."]}}, "loss_by_H₂": {"equation": "C₆H₁₇N₂Si* + H₂ → SiMe₂(NMe₂)₂ + H*", "doubts": ["Some of these results are doubtful; see the notes after them."], "reaction_energy_with_the_by_product_in_the_gas_eV": {"r²SCAN+rVV10": 0.63, "rev-vdW-DF2": 0.38, "optB88-vdW": 0.56, "spread": "0.25 eV (40%)"}, "vibrations": "calculated", "notes_on_the_results": {"doubts": ["The layer is crowded, in that its weakest molecule gains 1.4 eV less than a lone one in r²SCAN+rVV10. Any one molecule's loss can relieve that, so a fast loss may only thin the layer."]}}}, "ZrO₂": {"form": "a layer of SiC₄H₁₂N from SiMe₂(NMe₂)₂, held by Si–O and N–Zr bonds, in place of some of the face's H (SiMe₂(NMe₂)₂ + H* → SiC₄H₁₂N* + C₂H₇N)", "molecules_in_the_cell": 3, "molecules_per_nm2": 2.3, "height_Å": 4.0, "bonds_to_the_face": {"Si–O": {"for_each_molecule": 1.0, "mean_Å": 1.61}, "N–Zr": {"for_each_molecule": 1.0, "mean_Å": 2.64}}, "share_of_the_face_hidden_from_above": 0.89, "widest_opening_from_above_Å": 1.6, "widest_opening_with_one_missing_Å": 6.4, "face's_protons_left_in_the_cell": {"O–H": 3}, "energy_of_adding_the_first_eV": {"r²SCAN+rVV10": -1.61, "rev-vdW-DF2": -1.39, "optB88-vdW": -1.58, "HSE06-D3(BJ)": -1.72, "ωB97M-V": -1.71, "spread": "0.33 eV (20%)"}, "loss_by_heat": {"equation": "C₄H₁₂NOSi* + H* → C₄H₁₃NOSi", "doubts": ["Some of these results are doubtful; see the notes after them."], "note": "In r²SCAN+rVV10 its top is crossed far faster than this, and the rate is set by the escape of what leaves.", "reaction_energy_with_the_by_product_adsorbed_eV": {"r²SCAN+rVV10": 0.81, "rev-vdW-DF2": 0.76, "optB88-vdW": 0.81, "HSE06-D3(BJ)": 0.78, "ωB97M-V": 0.87, "spread": "0.11 eV (14%)"}, "reaction_energy_with_the_by_product_in_the_gas_eV": {"r²SCAN+rVV10": 2.8, "rev-vdW-DF2": 2.45, "optB88-vdW": 2.79, "HSE06-D3(BJ)": 2.96, "ωB97M-V": 3.06, "spread": "0.61 eV (22%)"}, "vibrations": "calculated", "log10_rate_per_molecule_per_second": {"r²SCAN+rVV10": [-11.5, -5.4, -1.2], "rev-vdW-DF2": [-7.3, -2.0, 1.6], "optB88-vdW": [-11.4, -5.3, -1.2], "HSE06-D3(BJ)": [-13.4, -6.9, -2.5], "ωB97M-V": [-14.6, -7.9, -3.3], "spread": [7.3, 5.9, 4.9]}, "notes_on_the_results": {"doubts": ["Its saddle is very loose, or another motion's."]}}, "loss_by_H₂": {"equation": "C₄H₁₂NSi* + H₂ → C₄H₁₃NSi + H*", "doubts": ["Some of these results are doubtful; see the notes after them."], "reaction_energy_with_the_by_product_in_the_gas_eV": {"r²SCAN+rVV10": 2.15, "rev-vdW-DF2": 1.95, "optB88-vdW": 2.26, "HSE06-D3(BJ)": 2.3, "ωB97M-V": 2.28, "spread": "0.35 eV (16%)"}, "vibrations": "calculated", "notes_on_the_results": {"doubts": ["Its saddle is that of one stage of the reaction, and wasn't joined to the reactants and the product, so a higher one may lie on the way."]}}}}, "precursor_on_a_full_layer": {"Ru(0001)": {"note": "These take the layer as given, though r²SCAN+rVV10 doesn't show it to stay at 150 or 250 or 350 °C.", "whole_molecule": {"held_by": "no bond or hydrogen bond, going by distances", "shortest_distances_Å": {"its O to an inhibitor's H": 2.48}, "height_of_its_Ru_above_the_undisturbed_layer's_highest_heavy_atom_Å": 1.5, "bader_charge_of_the_bound_molecule_e": -0.04, "binding_energy_eV": {"r²SCAN+rVV10": -0.51, "rev-vdW-DF2": -0.39, "optB88-vdW": -0.63, "spread": "0.24 eV (47%)"}, "vibrations": "estimated", "desorption": {"log10_rate_constant_per_second": {"r²SCAN+rVV10": [12.9, "at once", "at once"], "rev-vdW-DF2": ["at once", "at once", "at once"], "optB88-vdW": [11.4, 12.6, "at once"]}}}, "fastest_reaction_by_r²SCAN+rVV10_at_250_C": {"equation": "Ru(tmm)(CO)₃ → C₇H₅O₃Ru* + H*, by C–H scission", "doubts": ["Some of these results are doubtful; see the notes after them."], "sort": "scission of one of its C–H bonds", "lengths_at_its_top_Å": {"C–H, parting": 1.56}, "reaction_energy_eV": {"r²SCAN+rVV10": -0.39, "rev-vdW-DF2": 0.03, "optB88-vdW": -0.02, "spread": "0.42 eV (108%)"}, "vibrations": "estimated", "log10_prefactor_per_second_at_250_C": 11.5, "notes_on_the_results": {"doubts": ["By r²SCAN+rVV10 at 250 °C its H could return within a second, so its rate holds only if that H is carried off.", "Its saddle wasn't followed down to the reactants and the products.", "The search moved inhibitors by up to 3.2 Å across the face, and the energies include that. No barrier to those moves was calculated, so the layer may block more than this shows."]}}, "other_reactions": [{"equation": "[C₆H₁₇N₂Si]* + Ru(tmm)(CO)₃ → [C₆H₁₇N₂Si]Ru(tmm)(CO)₂* + CO, where the inhibitor's group is in square brackets", "doubts": ["Its by-product was started where a simple model of dispersion holds it well, so it may bind more strongly elsewhere on the surface.", "Some of these results are doubtful; see the notes after them."], "r²SCAN+rVV10": {"reaction_energy_with_the_by_product_in_the_gas_eV": 0.87}, "notes_on_the_results": {"doubts": ["Its saddle wasn't followed down to the reactants and the products."]}}]}, "ZrO₂": {"cell": "1.33 nm², with 177 atoms in the slab and its layer, 1×1 k-points and a cutoff of 540 eV", "not_searched": ["No attack on the inhibitor was searched, since none of the usual sorts suits it and this precursor.", "The clean face's reaction Ru(tmm)(CO)₃ → RuC₇H₆O₃*, with new covalent bonds wasn't searched here."], "whole_molecule": {"held_by": "no bond or hydrogen bond, going by distances", "shortest_distances_Å": {"its O to an inhibitor's H": 2.5}, "height_of_its_Ru_above_the_undisturbed_layer's_highest_heavy_atom_Å": 3.1, "bader_charge_of_the_bound_molecule_e": -0.02, "binding_energy_eV": {"r²SCAN+rVV10": -0.39, "rev-vdW-DF2": -0.32, "optB88-vdW": -0.5, "HSE06-D3(BJ)": -0.42, "ωB97M-V": -0.43, "spread": "0.18 eV (46%)"}, "vibrations": "estimated", "desorption": {"log10_rate_constant_per_second": {"r²SCAN+rVV10": ["at once", "at once", "at once"], "rev-vdW-DF2": ["at once", "at once", "at once"], "optB88-vdW": ["at once", "at once", "at once"], "HSE06-D3(BJ)": ["at once", "at once", "at once"], "ωB97M-V": ["at once", "at once", "at once"]}}}, "notes_on_the_results": {"doubts": ["The search met a form of the layer that lies 0.27 eV below the one that it was given, and its energies count from that."]}}}, "precursor_on_a_layer_with_one_molecule_missing": {"Ru(0001)": {"note": "These take the layer as given, though r²SCAN+rVV10 doesn't show it to stay at 150 or 250 or 350 °C.", "not_searched": ["No further reaction was searched, since in the learned potential the precursor reacts freely with the face itself."], "whole_molecule": {"held_by": "bonding of its C to the face's Ru, bonding of its O to the face's Ru and bonding of its Ru to the face's Ru", "shortest_distances_Å": {"its C to the face's Ru": 2.04}, "height_of_its_Ru_above_the_undisturbed_layer's_highest_heavy_atom_Å": -2.4, "bader_charge_of_the_bound_molecule_e": -1.74, "binding_energy_eV": {"r²SCAN+rVV10": -3.38, "rev-vdW-DF2": -2.74, "optB88-vdW": -2.5, "spread": "0.88 eV (26%)"}, "vibrations": "estimated", "desorption": {"log10_prefactor_per_second_at_250_C": 19.5, "log10_rate_constant_per_second": {"r²SCAN+rVV10": [-20.5, -12.8, -7.7], "rev-vdW-DF2": [-13.0, -6.7, -2.5], "optB88-vdW": [-10.0, -4.3, -0.5], "spread": [10.5, 8.5, 7.2]}}}}, "ZrO₂": {"cell": "1.33 nm², with 160 atoms in the slab and its layer, 1×1 k-points and a cutoff of 540 eV", "not_searched": ["No attack on the inhibitor was searched, since none of the usual sorts suits it and this precursor.", "The clean face's reaction Ru(tmm)(CO)₃ → RuC₇H₆O₃*, with new covalent bonds wasn't searched here."], "whole_molecule": {"held_by": "bonding of its O to the face's Zr", "shortest_distances_Å": {"its O to the face's Zr": 2.64}, "height_of_its_Ru_above_the_undisturbed_layer's_highest_heavy_atom_Å": 0.1, "bader_charge_of_the_bound_molecule_e": -0.01, "binding_energy_eV": {"r²SCAN+rVV10": -1.01, "rev-vdW-DF2": -0.79, "optB88-vdW": -1.12, "HSE06-D3(BJ)": -1.05, "ωB97M-V": -1.08, "spread": "0.33 eV (33%)"}, "vibrations": "estimated", "desorption": {"log10_prefactor_per_second_at_250_C": 17.1, "log10_rate_constant_per_second": {"r²SCAN+rVV10": [6.2, 8.3, 9.7], "rev-vdW-DF2": [8.9, 10.5, 11.5], "optB88-vdW": [5.0, 7.3, 8.9], "HSE06-D3(BJ)": [5.8, 8.0, 9.5], "ωB97M-V": [5.4, 7.7, 9.2], "spread": [3.9, 3.2, 2.6]}}}, "fastest_reaction_by_r²SCAN+rVV10_at_250_C": {"equation": "Ru(tmm)(CO)₃ → Ru(tmm)(CO)₂* + CO", "doubts": ["Some of these results are doubtful; see the notes after them."], "sort": "loss of its CO to the gas", "lengths_at_its_top_Å": {"Ru–C, parting": 2.56, "Ru–O, forming": 2.64}, "reaction_energy_with_the_by_product_in_the_gas_eV": {"r²SCAN+rVV10": 0.17, "rev-vdW-DF2": 0.42, "optB88-vdW": 0.08, "HSE06-D3(BJ)": 0.13, "ωB97M-V": -0.1, "spread": "0.52 eV (306%)"}, "desorption_barrier_of_the_by_product_eV": {"r²SCAN+rVV10": 0.14, "rev-vdW-DF2": 0.13, "optB88-vdW": 0.19, "HSE06-D3(BJ)": 0.17, "ωB97M-V": 0.15, "spread": "0.06 eV (43%)"}, "vibrations": "calculated and estimated", "log10_prefactor_per_second_at_250_C": 12.9, "notes_on_the_results": {"doubts": ["Its saddle wasn't followed down to the reactants and the products."]}}, "other_reactions": [{"equation": "O–H* + Ru(tmm)(CO)₃ → O–Ru(CO)₃(tmm·H)*", "notes_on_the_results": {"doubts": ["At 250 °C its product mostly falls back."]}}]}}, "comparison": {"about": "These are calculated steps on ideal slabs, and no forecast of whether or where a film grows, even where the methods agree. A rule that we built on such steps called 22 of 50 published cases of selective deposition rightly (44%), where always saying “no selectivity” gets 25. What follows comes from the same states as the rates above. The precursor's uptake is how often an empty site gains it for at least a second. Where the bound molecule stays that long, every collision is assumed to count, less any that a calculated saddle before that state turns back. Otherwise it's the collisions times the chance of its likeliest reaction that leaves its central atom there. It has a range where a product can fall back or carry that atom off, or where the whole molecule, if it ignored its neighbours, would fill most sites but leaves within a second, as the further step that uses that state up takes a second or no time. Where r²SCAN+rVV10 has a by-product leave within that second, its calculated exit is the further step, and gives no range. By our own criterion the inhibitor stays where a lone molecule takes the layer's form within 100 s at 100 Pa, and then can't return to the gas within a second. A form that loses an H to a metal, or an acidic one to a bare metallic nitride's N or a metal's adsorbed O (whose hop to the metal is assumed), stays instead unless it's over 0.2 eV uphill in free energy, with that H adsorbed or gone as H₂ at 0.1 Pa, and always where we lack the H's energy. The layer is then taken to be complete, unless heat removes one of its molecules, or takes one over the top of a scission on a metal (other than a β hydrogen's), within a second, which may only thin it, and the precursor then has no rate. Nor has it where a form that wouldn't last crosses such a top, or loses one of two fragments other than H, sooner than it returns to the gas. Otherwise, where no form stays the surface is taken to be clean, though a few molecules may still break there, and where only another form does, whose layer wasn't calculated, the precursor has no rate. A layer is full by our own cut-off on what a further molecule gains, and a missing molecule's site is as it was before the inhibitor came. Further bonds, cross-links and reactions of a molecule's leftover ligands are left out, and only a few sorts of loss were searched. A form that has given off a by-product is assumed not to return, though on a hydroxylated oxide it might, by taking a neighbouring OH's proton.", "the_inhibitor's_fate": {"Ru(0001)": {"note": "These leave out a possible way of decomposing, which wasn't searched.", "r²SCAN+rVV10": ["thins or decomposes", "thins or decomposes", "thins or decomposes"], "rev-vdW-DF2": ["thins or decomposes", "thins or decomposes", "thins or decomposes"], "optB88-vdW": ["thins or decomposes", "thins or decomposes", "thins or decomposes"]}, "ZrO₂": {"r²SCAN+rVV10": ["stays", "stays", "stays"], "rev-vdW-DF2": ["stays", "stays", "thins or decomposes"], "optB88-vdW": ["stays", "stays", "stays"], "HSE06-D3(BJ)": ["stays", "stays", "stays"], "ωB97M-V": ["stays", "stays", "stays"]}}, "log10_of_the_precursor's_uptake_on_Ru(0001)_over_that_on_ZrO₂": {"without the inhibitor": {"r²SCAN+rVV10": ["5.7 to 10.3", "5.6 to 11.6", "5.5 to 11.1"], "rev-vdW-DF2": ["7.9 to 12.4", "7.3 to 13.4", "6.9 to 12.9"], "optB88-vdW": ["5.9 to 9.1", "5.7 to 10.7", "5.6 to 10.6"], "spread": [3.3, 2.7, 2.3]}}, "at_250_C": {"the inhibitor": "By r²SCAN+rVV10, on Ru(0001) the inhibitor thins or decomposes, and on ZrO₂ it stays. On Ru(0001) heat breaks up a better-held molecule of the layer in very roughly 10^-11 s (C₆H₁₇N₂Si* → CH₂* + C₅H₁₅N₂Si*, -0.6 eV), though its fragments may rejoin. What that leaves can differ from the calculated gap. On Ru(0001) H₂ removes a better-held molecule of the layer in about 10^-2 s (C₆H₁₇N₂Si* + H₂ → SiMe₂(NMe₂)₂ + H*, +0.6 eV), which may only thin it, as it's crowded. What that leaves can differ from the calculated gap. On ZrO₂ each of its molecules keeps a reactive group on its Si, whose further reactions are left out.", "without the inhibitor": "By r²SCAN+rVV10, on Ru(0001) the precursor binds by 4.2 eV and stays, and is assumed to be taken up at every collision, which is an upper limit, as any barrier on its way in is left out. On Ru(0001) its bound state already has a bond far longer than in the gas, and so is partly reacted. On ZrO₂ the precursor is taken up by reacting (O–H* + Ru(tmm)(CO)₃ → O–Ru(CO)₃(tmm·H)*), at about 10^-7 s⁻¹, or at about 10^-1 s⁻¹ if the product of another path (Ru(tmm)(CO)₃ → RuC₇H₆O₃*, with new covalent bonds), which can fall back, is used up at once. On ZrO₂ that reaction may have an easier way than the one that is given, so the rate may be too low. Its calculated uptake is at least tenfold faster on Ru(0001) by all 3 methods."}}}